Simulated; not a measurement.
{"formula": "GaV3O9", "space_group": "C2/c", "property": "infrared spectrum", "method": {"name": "r²SCAN, from the harmonic vibrations at Γ and the Born charges", "program": "dft", "known_error": "In our tests of r²SCAN on 200 measured infrared and Raman lines of 41 crystals, half of the frequencies were within 1.6% and nine in ten within 7%, soft ones worst, but no intensity was compared with a measurement."}, "notes": ["By symmetry, the optical modes are 16Ag + 17Bg, seen in Raman spectra alone; and 21Au + 21Bu, seen in infrared spectra alone.", "Only a few kinds of bond are examined in naming a mode's motion, so it may also stretch others.", "The lines are at their harmonic, transverse frequencies. Stability away from Γ wasn't calculated. Intensities are areas, averaged over directions and for a mole of the formula as it's written. A relative one has the largest as 100, and is null where symmetry forbids the line. Brackets give the direction of the field that is absorbed. Only the main shares of the kinetic energy are given.", "The remaining notes are on the crystal's structure and ground state.", "In our tests on thirteen oxides of pentavalent V, the gap in r²SCAN was from 13% narrower than the measured one to 30% wider, and more often wider."], "caution": "Some of these results are doubtful; see the notes after them.", "values": {"infrared_active_lines": 42, "strongest_line_cm-1": 789, "its_intensity_km_per_mol": 3304, "total_intensity_km_per_mol": 17032, "highest_polar_longitudinal_frequency_cm-1": 1054, "lines": [{"frequency_cm-1": 39, "symmetry": "Bu (⊥ b)", "relative_intensity": 0, "raman_active": false, "kinetic_energy": "O 79%"}, {"frequency_cm-1": 78, "symmetry": "Bg", "relative_intensity": null, "raman_active": true, "kinetic_energy": "O 59%, V 41%"}, {"frequency_cm-1": 86, "symmetry": "Au (∥ b)", "relative_intensity": 0, "raman_active": false, "kinetic_energy": "O 65%, V 19%, Ga 16%"}, {"frequency_cm-1": 89, "symmetry": "Au (∥ b)", "relative_intensity": 0, "raman_active": false, "kinetic_energy": "O 90%"}, {"frequency_cm-1": 90, "symmetry": "Bu (⊥ b)", "relative_intensity": 0, "raman_active": false, "kinetic_energy": "O 72%, V 22%"}, {"frequency_cm-1": 110, "symmetry": "Au (∥ b)", "relative_intensity": 0, "raman_active": false, "kinetic_energy": "V 49%, O 41%"}, {"frequency_cm-1": 116, "symmetry": "Bg", "relative_intensity": null, "raman_active": true, "kinetic_energy": "O 95%"}, {"frequency_cm-1": 124, "symmetry": "Bu (⊥ b)", "relative_intensity": 0, "raman_active": false, "kinetic_energy": "O 56%, V 34%"}, {"frequency_cm-1": 125, "symmetry": "Ag", "relative_intensity": null, "raman_active": true, "kinetic_energy": "O 65%, V 35%"}, {"frequency_cm-1": 146, "symmetry": "Bu (⊥ b)", "relative_intensity": 1, "raman_active": false, "kinetic_energy": "O 61%, Ga 24%, V 15%"}, {"frequency_cm-1": 158, "symmetry": "Ag", "relative_intensity": null, "raman_active": true, "kinetic_energy": "O 74%, V 26%"}, {"frequency_cm-1": 158, "symmetry": "Au (∥ b)", "relative_intensity": 0, "raman_active": false, "kinetic_energy": "Ga 59%, O 28%"}, {"frequency_cm-1": 160, "symmetry": "Bg", "relative_intensity": null, "raman_active": true, "kinetic_energy": "O 66%, V 34%"}, {"frequency_cm-1": 161, "symmetry": "Bu (⊥ b)", "relative_intensity": 3, "raman_active": false, "kinetic_energy": "O 52%, Ga 35%"}, {"frequency_cm-1": 165, "symmetry": "Bg", "relative_intensity": null, "raman_active": true, "kinetic_energy": "O 69%, V 31%"}, {"frequency_cm-1": 176, "symmetry": "Bu (⊥ b)", "relative_intensity": 0, "raman_active": false, "kinetic_energy": "O 65%, Ga 30%"}, {"frequency_cm-1": 180, "symmetry": "Ag", "relative_intensity": null, "raman_active": true, "kinetic_energy": "O 67%, V 33%"}, {"frequency_cm-1": 188, "symmetry": "Au (∥ b)", "relative_intensity": 0, "raman_active": false, "kinetic_energy": "Ga 52%, O 40%"}, {"frequency_cm-1": 190, "symmetry": "Bg", "relative_intensity": null, "raman_active": true, "kinetic_energy": "O 62%, V 38%"}, {"frequency_cm-1": 213, "symmetry": "Bu (⊥ b)", "relative_intensity": 6, "raman_active": false, "kinetic_energy": "Ga 44%, O 43%"}, {"frequency_cm-1": 220, "symmetry": "Au (∥ b)", "relative_intensity": 9, "raman_active": false, "kinetic_energy": "O 49%, Ga 40%"}, {"frequency_cm-1": 222, "symmetry": "Ag", "relative_intensity": null, "raman_active": true, "kinetic_energy": "O 76%, V 24%"}, {"frequency_cm-1": 234, "symmetry": "Au (∥ b)", "relative_intensity": 4, "raman_active": false, "kinetic_energy": "O 56%, Ga 25%, V 19%"}, {"frequency_cm-1": 239, "symmetry": "Bu (⊥ b)", "relative_intensity": 3, "raman_active": false, "kinetic_energy": "O 53%, V 25%, Ga 22%"}, {"frequency_cm-1": 245, "symmetry": "Au (∥ b)", "relative_intensity": 0, "raman_active": false, "kinetic_energy": "O 68%, V 16%, Ga 16%"}, {"frequency_cm-1": 250, "symmetry": "Bg", "relative_intensity": null, "raman_active": true, "kinetic_energy": "O 92%"}, {"frequency_cm-1": 258, "symmetry": "Ag", "relative_intensity": null, "raman_active": true, "kinetic_energy": "O 82%, V 18%"}, {"frequency_cm-1": 259, "symmetry": "Bu (⊥ b)", "relative_intensity": 13, "raman_active": false, "kinetic_energy": "O 55%, Ga 34%"}, {"frequency_cm-1": 267, "symmetry": "Au (∥ b)", "relative_intensity": 3, "raman_active": false, "kinetic_energy": "O 89%"}, {"frequency_cm-1": 276, "symmetry": "Ag", "relative_intensity": null, "raman_active": true, "kinetic_energy": "O 83%, V 17%"}, {"frequency_cm-1": 278, "symmetry": "Bu (⊥ b)", "relative_intensity": 6, "raman_active": false, "kinetic_energy": "O 72%, V 17%"}, {"frequency_cm-1": 281, "symmetry": "Bg", "relative_intensity": null, "raman_active": true, "kinetic_energy": "O 64%, V 36%"}, {"frequency_cm-1": 291, "symmetry": "Bg", "relative_intensity": null, "raman_active": true, "kinetic_energy": "O 87%"}, {"frequency_cm-1": 300, "symmetry": "Ag", "relative_intensity": null, "raman_active": true, "kinetic_energy": "O 93%"}, {"frequency_cm-1": 314, "symmetry": "Bu (⊥ b)", "relative_intensity": 0, "raman_active": false, "kinetic_energy": "O 87%"}, {"frequency_cm-1": 315, "symmetry": "Au (∥ b)", "relative_intensity": 0, "raman_active": false, "kinetic_energy": "O 82%"}, {"frequency_cm-1": 317, "symmetry": "Bg", "relative_intensity": null, "raman_active": true, "kinetic_energy": "O 80%, V 20%"}, {"frequency_cm-1": 325, "symmetry": "Au (∥ b)", "relative_intensity": 6, "raman_active": false, "kinetic_energy": "O 89%"}, {"frequency_cm-1": 325, "symmetry": "Bg", "relative_intensity": null, "raman_active": true, "kinetic_energy": "O 83%, V 17%"}, {"frequency_cm-1": 332, "symmetry": "Bu (⊥ b)", "relative_intensity": 4, "raman_active": false, "kinetic_energy": "O 83%"}, {"frequency_cm-1": 337, "symmetry": "Au (∥ b)", "relative_intensity": 0, "raman_active": false, "kinetic_energy": "O 82%"}, {"frequency_cm-1": 341, "symmetry": "Ag", "relative_intensity": null, "raman_active": true, "kinetic_energy": "O 98%"}, {"frequency_cm-1": 361, "symmetry": "Au (∥ b)", "relative_intensity": 1, "raman_active": false, "kinetic_energy": "O 81%"}, {"frequency_cm-1": 361, "symmetry": "Bu (⊥ b)", "relative_intensity": 0, "raman_active": false, "kinetic_energy": "O 76%, V 18%"}, {"frequency_cm-1": 368, "symmetry": "Ag", "relative_intensity": null, "raman_active": true, "kinetic_energy": "O 86%"}, {"frequency_cm-1": 372, "symmetry": "Ag", "relative_intensity": null, "raman_active": true, "kinetic_energy": "O 93%"}, {"frequency_cm-1": 382, "symmetry": "Au (∥ b)", "relative_intensity": 0, "raman_active": false, "kinetic_energy": "O 75%"}, {"frequency_cm-1": 400, "symmetry": "Bu (⊥ b)", "relative_intensity": 7, "raman_active": false, "kinetic_energy": "O 64%, V 21%, Ga 15%"}, {"frequency_cm-1": 420, "symmetry": "Au (∥ b)", "relative_intensity": 0, "raman_active": false, "kinetic_energy": "O 80%"}, {"frequency_cm-1": 420, "symmetry": "Bg", "relative_intensity": null, "raman_active": true, "kinetic_energy": "O 79%, V 21%"}, {"frequency_cm-1": 425, "symmetry": "Bu (⊥ b)", "relative_intensity": 3, "raman_active": false, "kinetic_energy": "O 81%"}, {"frequency_cm-1": 478, "symmetry": "Bg", "relative_intensity": null, "raman_active": true, "kinetic_energy": "V 64%, O 36%"}, {"frequency_cm-1": 479, "symmetry": "Ag", "relative_intensity": null, "raman_active": true, "kinetic_energy": "V 57%, O 43%"}, {"frequency_cm-1": 497, "symmetry": "Au (∥ b)", "relative_intensity": 9, "raman_active": false, "kinetic_energy": "V 56%, O 42%"}, {"frequency_cm-1": 519, "symmetry": "Ag", "relative_intensity": null, "raman_active": true, "kinetic_energy": "V 74%, O 26%"}, {"frequency_cm-1": 549, "symmetry": "Bu (⊥ b)", "relative_intensity": 3, "raman_active": false, "kinetic_energy": "V 66%, O 34%"}, {"frequency_cm-1": 570, "symmetry": "Bg", "relative_intensity": null, "raman_active": true, "kinetic_energy": "V 73%, O 27%"}, {"frequency_cm-1": 679, "symmetry": "Bu (⊥ b)", "relative_intensity": 80, "raman_active": false, "kinetic_energy": "O 82%, V 18%", "motion": "stretches V–O"}, {"frequency_cm-1": 753, "symmetry": "Bg", "relative_intensity": null, "raman_active": true, "kinetic_energy": "O 75%, V 25%", "motion": "stretches V–O"}, {"frequency_cm-1": 789, "symmetry": "Au (∥ b)", "relative_intensity": 100, "raman_active": false, "kinetic_energy": "O 76%, V 23%", "motion": "stretches V–O"}, {"frequency_cm-1": 795, "symmetry": "Ag", "relative_intensity": null, "raman_active": true, "kinetic_energy": "O 70%, V 30%", "motion": "stretches V–O"}, {"frequency_cm-1": 848, "symmetry": "Bu (⊥ b)", "relative_intensity": 98, "raman_active": false, "kinetic_energy": "O 73%, V 26%", "motion": "stretches V–O"}, {"frequency_cm-1": 855, "symmetry": "Bg", "relative_intensity": null, "raman_active": true, "kinetic_energy": "O 65%, V 35%", "motion": "stretches V–O"}, {"frequency_cm-1": 859, "symmetry": "Ag", "relative_intensity": null, "raman_active": true, "kinetic_energy": "O 64%, V 36%", "motion": "stretches V–O"}, {"frequency_cm-1": 862, "symmetry": "Au (∥ b)", "relative_intensity": 26, "raman_active": false, "kinetic_energy": "O 73%, V 26%", "motion": "stretches V–O"}, {"frequency_cm-1": 906, "symmetry": "Bu (⊥ b)", "relative_intensity": 70, "raman_active": false, "kinetic_energy": "O 69%, V 31%", "motion": "stretches V–O"}, {"frequency_cm-1": 915, "symmetry": "Au (∥ b)", "relative_intensity": 24, "raman_active": false, "kinetic_energy": "O 68%, V 32%", "motion": "stretches V–O"}, {"frequency_cm-1": 921, "symmetry": "Bu (⊥ b)", "relative_intensity": 23, "raman_active": false, "kinetic_energy": "O 69%, V 31%", "motion": "stretches V–O"}, {"frequency_cm-1": 970, "symmetry": "Bg", "relative_intensity": null, "raman_active": true, "kinetic_energy": "O 86%", "motion": "stretches V–O"}, {"frequency_cm-1": 980, "symmetry": "Ag", "relative_intensity": null, "raman_active": true, "kinetic_energy": "O 96%", "motion": "stretches V–O"}, {"frequency_cm-1": 987, "symmetry": "Au (∥ b)", "relative_intensity": 0, "raman_active": false, "kinetic_energy": "O 93%", "motion": "stretches V–O"}, {"frequency_cm-1": 996, "symmetry": "Bu (⊥ b)", "relative_intensity": 6, "raman_active": false, "kinetic_energy": "O 95%", "motion": "stretches V–O"}, {"frequency_cm-1": 1006, "symmetry": "Au (∥ b)", "relative_intensity": 0, "raman_active": false, "kinetic_energy": "O 93%", "motion": "stretches V–O"}, {"frequency_cm-1": 1010, "symmetry": "Ag", "relative_intensity": null, "raman_active": true, "kinetic_energy": "O 85%, V 15%", "motion": "stretches V–O"}, {"frequency_cm-1": 1043, "symmetry": "Bg", "relative_intensity": null, "raman_active": true, "kinetic_energy": "O 75%, V 25%", "motion": "stretches V–O"}]}, "structure": {"cell": {"a": 13.937, "b": 6.938, "c": 9.948, "beta": 125.86}, "sites": [["Ga", "4c", 0.25, 0.25, 0], ["V", "4e", 0, 0.4815, 0.25], ["V", "8f", 0.1228, 0.1033, 0.1814], ["O", "4a", 0, 0, 0], ["O", "8f", 0.0732, 0.3318, 0.1949], ["O", "8f", 0.1007, 0.3823, 0.9082], ["O", "8f", 0.1645, 0.0321, 0.8443], ["O", "8f", 0.2334, 0.1286, 0.1637]], "relaxed_in": "r²SCAN", "starting_structure": "a calculated one from the Alexandria database"}, "ground_state": {"method": "r²SCAN", "program": "dft", "energy_above_hull_meV_per_atom": 4, "magnetic_order": "none"}, "notes_on_the_results": {"notes": ["The second strongest line, at 848 cm⁻¹, is 98% as strong as the strongest, so a small error could make them change places.", "The Born charges, as means over directions and each element's atoms, are 4.80 for Ga, 4.48 for V and −2.03 for O. A line's dipole needn't follow from the mean Born charges, since their principal values run from −5.99 to −0.46 for O."]}, "run_times": {"this_property": ["r²SCAN DFPT Γ-point phonons, permittivity and Born charges with their ground state (26 atoms, 45 k-points, further k-points of its own for the field's response): 1.8 min on 16 vCPUs (AMD EPYC)."]}}